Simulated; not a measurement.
{"formula": "ScCoPdSn", "space_group": "F-43m", "property": "magnetocrystalline anisotropy and orbital moments", "method": {"name": "r²SCAN with spin–orbit coupling, in the projected form, by second variation, summed by tetrahedra", "program": "dft", "known_error": "On 20 ferromagnetic metals in our tests, given their measured structures and orders, it had the measured easy direction for 16 and the anisotropy constant within a factor of two for 10, but another order can reverse its sign. r²SCAN has no unique form for spins that can tilt. On 60 random magnets with small cells, in the DFT code but with smearing, older PAW data and coarser k-meshes, the spin–orbit part in its multicollinear form, which we trust less, differed from the projected form's by a median of 21%, and had the other sign for 6. In the projected form, second variation came within 10% of self-consistent runs for 56 of the 58 of those that had both."}, "notes": ["These values belong to the calculated collinear order, which may well not be the real one, and another order would have others.", "The anisotropy is for 0 K, and includes the dipolar energy. We haven't tested the orbital moments against measurements.", "The remaining notes are on the crystal's structure and ground state.", "r²SCAN puts the magnetic metals Cr, Fe and Co too low in energy beside many of their compounds, so one that has been made can seem unstable, most of all where that element is among its competing phases.", "r²SCAN can give a metal moments that are too large, or that the real one lacks, and can choose the wrong order."], "caution": "The crystal's structure or ground state is in some doubt; see the notes after the results.", "values": {"anisotropy_constant_MJ_per_m3": 0.028, "anisotropy_energy_meV_per_magnetic_atom": 0.012, "easy_axis": "c", "direction_is_clear_of_the_k_point_error": true, "orbital_moments_μB": {"spins along c": {"Co": 0.063, "Pd": 0.008}, "spins along a": {"Co": 0.064, "Pd": 0.001}}}, "structure": {"cell": {"a": 6.424}, "sites": [["Sc", "4a", 0, 0, 0], ["Co", "4c", 0.25, 0.25, 0.25], ["Pd", "4d", 0.75, 0.75, 0.75], ["Sn", "4b", 0.5, 0.5, 0.5]], "relaxed_in": "r²SCAN", "starting_structure": "a calculated one from the Open Quantum Materials Database"}, "ground_state": {"method": "r²SCAN", "program": "dft", "energy_above_hull_meV_per_atom": 53, "magnetic_order": "antiferromagnetic", "kind_of_order_is_decided_in_this_method": false}, "notes_on_the_results": {"notes": ["In the calculated order, spins are opposed in 2/3 of the Co–Co pairs at 4.54 Å and in none at 6.42 Å. The real crystal's pattern can be another.", "Spin–orbit coupling is added to the collinear state by second variation. In r²SCAN the spin moments within atomic spheres are Co ±1.72, Pd ±0.03 μB.", "The easy axis is c. Spins at right angles to it, along a, cost 0.0116 meV per magnetic atom more, so K = 0.0281 MJ/m³, to within about 0.0136 from the k-points and how they are summed. The order has less symmetry than the crystal, and this is for the domain whose spins are reversed by the shortest step along [011] and kept by that along [110].", "In meV per magnetic atom, the energy along a less that along c is made of +0.0243 from spin–orbit coupling in second variation with smearing, −0.0053 from removing the smearing and −0.0074 from the dipolar fields between the atoms (without a sample's shape). Half the change in each element's spin–orbit energy is Sc −0.0005, Co −0.0118, Pd +0.0242, Sn +0.0123. That splits what two elements cause together equally between them, and would add up to the first part if second order were exact.", "Orbital moments are means over a site's atoms, projected on orthogonalised (Löwdin) atomic orbitals, in second variation, and positive where parallel to the atom's spin.", "The dipolar part is summed over the spin density of the run without spin–orbit coupling. It leaves out each atom's field on itself, taking an atom to be all the points that lie nearest to it. With touching spheres as the atoms, it would be −0.0075 meV per magnetic atom, in place of −0.0074.", "In its projected form, r²SCAN sees the spin density only along the direction that is being tested, so a tilt of the spins away from that direction has no exchange field.", "The finest k-mesh has 2,048 points. The directions' energies are summed on it by tetrahedra, which have no smearing but converge more slowly with the k-mesh. The density, the spin and orbital moments and the elements' shares have a Gaussian smearing of 0.1 eV. The PAW data and the cutoff, of 561 eV, are the defaults of the DFT code.", "The remaining notes are on the crystal's structure and ground state.", "The magnetic order is undecided, since the lowest states are too close to rank with confidence.", "In its magnetic order, a distortion strains the crystal by up to 0.4%, which is averaged out in the structure that is given."]}, "run_times": {"this_property": ["r²SCAN single point (8 atoms, 256 k-points, spin-polarised): 59 s on 4 vCPUs (Intel Xeon).", "NumPy and SciPy, dipolar sum over the spin density: 8 s on 4 vCPUs (Intel Xeon).", "r²SCAN single point with force-theorem magnetic anisotropy, continued from the converged state (8 atoms, 256 k-points, 2,048-point k-mesh for the non-self-consistent bands, spin-polarised): 8.1 min on 4 vCPUs (Intel Xeon).", "Together these used 37 vCPU-minutes."]}}